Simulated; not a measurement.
{"formula": "Ca2Pd3Si", "space_group": "R-3m", "property": "band gap", "method": {"name": "HSE06, without phonons or spin–orbit coupling", "program": "dft", "known_error": "In our tests HSE06 closed several narrow gaps, of up to 0.3 eV, and an optical one of 0.75 eV. A zero can also be false where the real crystal has a lower symmetry."}, "values": {"band_gap_eV": 0.0}, "structure": {"cell": {"a": 5.601, "c": 12.039}, "sites": [["Ca", "6c", 0, 0, 0.3714], ["Pd", "9d", 0.5, 0, 0.5], ["Si", "3a", 0, 0, 0]], "relaxed_in": "r²SCAN", "starting_structure": "a calculated one from the Open Quantum Materials Database"}, "ground_state": {"method": "r²SCAN", "program": "dft", "energy_above_hull_meV_per_atom": 0, "band_gap_eV": 0.0, "magnetic_order": "none"}, "run_times": {"this_property": ["HSE06 single point with band energies (6 atoms, 175 k-points, bands at 10 k-points): 24 s on 16 vCPUs (AMD EPYC)."]}}